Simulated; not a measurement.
{"formula": "TaGeSi", "space_group": "P4/nmm", "property": "relaxed structure and formation energy", "method": {"name": "r²SCAN", "program": "dft", "known_error": "On alloys and other crystals with few anions or none in our tests, it missed measured formation enthalpies by 0.05 eV per atom and volumes by 1.5% on average. Its competing phases and elements may have used any of our builds. Put on one zero, their energies agreed within 0.13 meV per atom in nine of ten, but about one magnetic run in fifty ended in another state."}, "notes": ["A learned potential took the relaxation's first steps, and DFT finished it. No distortion of lower symmetry was looked for, except any that an order of spins or orbitals brings, so the crystal may be unstable against one.", "The values with spin–orbit coupling rest on a further run, with no atom moved. All the others leave it out.", "The hull is built from a list of measured and predicted phases of these elements, in the same method. Most of those were relaxed by a learned potential and then loosely by DFT, which in a few left the potential's cell as it was.", "In our tests the cohesive energies of 22 transition metals missed by 0.4 eV per atom on average, and a compound carries its elements' errors in proportion.", "The states at the Fermi level are averaged over about 0.1 eV.", "The formation energy is relative to bcc Ta, diamond Ge and diamond Si."], "structure": {"origin_choice": 2, "cell": {"a": 3.452, "c": 8.089}, "sites": [["Ta", "2c", 0.25, 0.25, 0.2482], ["Ge", "2c", 0.25, 0.25, 0.5939], ["Si", "2a", 0.75, 0.25, 0]], "relaxed_in": "r²SCAN", "before_relaxation": {"source": "a calculated one from the Alexandria database", "space_group": "P4/nmm", "origin_choice": 2, "cell": {"a": 3.478, "c": 8.108}, "sites": [["Ta", "2c", 0.25, 0.25, 0.2491], ["Ge", "2c", 0.25, 0.25, 0.5966], ["Si", "2a", 0.75, 0.25, 0]]}}, "values": {"formation_energy_eV_per_atom": -0.292, "energy_above_hull_meV_per_atom": 94, "cohesive_energy_eV_per_atom": 5.79, "band_gap_eV": 0.0, "states_at_fermi_level_per_eV_per_atom": 0.41, "unenhanced_sommerfeld_coefficient_mJ_per_K2_per_mol_of_atoms": 0.96, "density_g_per_cm3": 9.71, "volume_Å3_per_atom": 16.06, "magnetic_order": "none", "formation_energy_with_spin_orbit_eV_per_atom": -0.291, "band_gap_with_spin_orbit_eV": 0.0, "states_at_fermi_level_with_spin_orbit_per_eV_per_atom": 0.41, "dimensions_of_bonding": 3, "is_polar": false, "nearest_neighbours_Å": {"Si–Si": 2.44, "Ta–Si": 2.65, "Ta–Ge": 2.75}, "neighbours": {"Ta": "4 Si at 2.65 Å, 5 Ge (4 at 2.75 and 1 at 2.80 Å) and 4 Ta at 3.45 Å", "Ge": "5 Ta (4 at 2.75 and 1 at 2.80 Å) and 4 Ge at 2.87 Å", "Si": "4 Si at 2.44 Å and 4 Ta at 2.65 Å"}, "shortest_distances_of_other_pairs_Å": {"Ge–Si": 3.71}, "lowest_mixture_of_other_formulas": [{"formula": "Ta5Si3", "space_group": "I4/mcm", "share_of_atoms": 0.381, "formation_energy_eV_per_atom": -0.669, "structure_is_from": "the Materials Project"}, {"formula": "Ge", "share_of_atoms": 0.333}, {"formula": "TaSi2", "space_group": "P6_422", "share_of_atoms": 0.286, "formation_energy_eV_per_atom": -0.46, "structure_is_from": "the Materials Project"}], "energy_above_that_mixture_meV_per_atom": 94}, "measured": ["Measured on TaGeSi (phase not stated): band gap 0 eV (metallic, no gap)."], "notes_on_the_results": {"notes": ["Another structure of this formula, one from the Materials Project in space group P3_212, lies 10 meV per atom below the crystal. That structure has a formation energy of −0.302 eV per atom and 15.2 Å³ per atom, and is listed with 9 atoms in its primitive cell. On its own mesh of k-points, that structure's gap is zero in r²SCAN.", "No lower state came from starting with parallel or opposed spins."]}, "run_times": {"relaxation_and_ground_state": ["The learned potential PET-MAD, first guess at the structure, which DFT may not use (6 atoms): 13 s on 4 vCPUs (AMD EPYC).", "r²SCAN single point, 13 runs: from 5 s (6 atoms, 300 k-points, light settings) to 14 s (12 atoms, 196 k-points, spin-polarised, light settings) on 4 vCPUs (AMD EPYC), summing to 1.8 min.", "r²SCAN single point (12 atoms, 192 k-points, spin-polarised, light settings): 9 s on 16 vCPUs (AMD EPYC).", "r²SCAN relaxation (6 atoms, 384 k-points, 6 steps): 12 s on 4 vCPUs (AMD EPYC).", "r²SCAN single point with band energies (6 atoms, 432 k-points, bands at 207 k-points): 12 s on 4 vCPUs (AMD EPYC).", "r²SCAN single point with density of states (6 atoms, 216 k-points, 1,728-point k-mesh for the density of states): 11 s on 4 vCPUs (AMD EPYC).", "r²SCAN+SOC single point with density of states (6 atoms, 216 k-points, 1,728-point k-mesh for the density of states): 14 s on 16 vCPUs (AMD EPYC).", "Together these used 17 vCPU-minutes."]}}